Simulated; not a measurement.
{"series": "NCCN* → CCN* + N*, on the clean faces of conductors", "what_changes": "the face", "about": "These values are gathered from the members' own records, and the series may have further members that aren't given here. A pair of members is compared in the methods that have both. The methods disagree on it if two put it in opposite orders, each by more than any stated margin, and it's otherwise too close to tell if one is within that margin. Signs are counted likewise. A percentage is null where the mean size is within the margin. Agreement between methods doesn't show that they're right.", "quantities": [{"quantity": "the reaction's energy, in eV", "methods_and_checks": ["Plane-wave PAW DFT. rev-vdW-DF2 made the structures and vibrations, from starts that learned potentials proposed, and r²SCAN+rVV10, optB88-vdW and RPBE are single points on those structures. optB88-vdW is close kin to rev-vdW-DF2, so their agreement shows little, and RPBE has no dispersion, so it binds large fragments too weakly. A star marks what is adsorbed. Each fragment is alone in its cell on a clean face, where a film that grows is crowded and rough. Energies are electronic, with no zero-point energy unless they say so. Against 9 binding energies of H, O and small molecules on Ru, Rh and Ir, derived from measurements, the mean absolute error was 0.33 eV (29% of the mean size) in rev-vdW-DF2, 0.49 (43%) in r²SCAN+rVV10, 0.33 (29%) in optB88-vdW and 0.29 (25%) in RPBE. In rev-vdW-DF2, all of them were too strong. RPBE's error is mostly that of NH₃ and two alkanes, which it binds too weakly or not at all. In rev-vdW-DF2, 7 differences between them of over 0.2 eV (0.61 on average) were 25% off, and 100% had the right sign. So rev-vdW-DF2 missed our pass mark (0.2 eV and 25%, with differences under 50% off and 85% right in sign). Trends between faces are barely tested. No measured case had a halogen, a precursor or a large ligand, or was on Mo or a compound. No measured case had B, Si, P, a bare cluster or a C–C scission, and the error in an energy of formation grows with each atom."], "members": [{"member": "Ir(111)", "rev-vdW-DF2": -1.13, "r²SCAN+rVV10": -1.22, "optB88-vdW": -1.07, "RPBE": -1.07}, {"member": "Ir(211)", "rev-vdW-DF2": -0.94, "r²SCAN+rVV10": -1.1, "optB88-vdW": -0.92, "RPBE": -0.79}, {"member": "Rh(111)", "rev-vdW-DF2": -1.03, "r²SCAN+rVV10": -1.13, "optB88-vdW": -0.96, "RPBE": -0.95}, {"member": "Rh(211)", "rev-vdW-DF2": -0.8, "r²SCAN+rVV10": -0.86, "optB88-vdW": -0.8, "RPBE": -0.8}, {"member": "Ru(0001)", "rev-vdW-DF2": -1.41, "r²SCAN+rVV10": -1.53, "optB88-vdW": -1.44, "RPBE": -1.38}, {"member": "Ru(10-15)", "rev-vdW-DF2": -1.14, "r²SCAN+rVV10": -1.34, "optB88-vdW": -1.21, "RPBE": -1.38}], "agreement": {"margin": 0.05, "all methods but RPBE": {"on_each_member's_sign": {"agree": 6, "disagree": 0}, "on_each_pair's_order": {"agree": 13, "disagree": 0, "too_close_to_tell": 2}}, "all methods": {"on_each_member's_sign": {"agree": 6, "disagree": 0}, "on_each_pair's_order": {"agree": 11, "disagree": 0, "too_close_to_tell": 4}}, "r²SCAN+rVV10 against rev-vdW-DF2": {"on_each_member's_sign": {"agree": 6, "disagree": 0}, "on_each_pair's_order": {"agree": 13, "disagree": 0, "too_close_to_tell": 2}, "mean_difference": -0.122, "mean_absolute_difference_as_percent_of_the_mean_size": 11.3, "mean_absolute_difference_in_changes_between_members_as_percent_of_their_mean_size": 24.8}, "optB88-vdW against rev-vdW-DF2": {"on_each_member's_sign": {"agree": 6, "disagree": 0}, "on_each_pair's_order": {"agree": 13, "disagree": 0, "too_close_to_tell": 2}, "mean_difference": 0.00833, "mean_absolute_difference_as_percent_of_the_mean_size": 3.9, "mean_absolute_difference_in_changes_between_members_as_percent_of_their_mean_size": 26.4}, "RPBE against rev-vdW-DF2": {"on_each_member's_sign": {"agree": 6, "disagree": 0}, "on_each_pair's_order": {"agree": 12, "disagree": 0, "too_close_to_tell": 3}, "mean_difference": 0.0133, "mean_absolute_difference_as_percent_of_the_mean_size": 8.7, "mean_absolute_difference_in_changes_between_members_as_percent_of_their_mean_size": 59.2}}}, {"quantity": "the barrier, as the rise from the reactants to the highest of them, the top and the products, in eV", "methods_and_checks": ["Plane-wave PAW DFT. rev-vdW-DF2 made the structures and vibrations, from starts that learned potentials proposed, and r²SCAN+rVV10, optB88-vdW and RPBE are single points on those structures. optB88-vdW is close kin to rev-vdW-DF2, so their agreement shows little, and RPBE has no dispersion, so it binds large fragments too weakly. A star marks what is adsorbed. Each fragment is alone in its cell on a clean face, where a film that grows is crowded and rough. Energies are electronic, with no zero-point energy unless they say so. Against 15 barriers of small molecules on Ru, Rh, Ir and NiAl, derived from measurements (three are those of functionals that match molecular beams, one of them RPBE), the mean absolute error was 0.41 eV (46% of the mean size) in rev-vdW-DF2, 0.50 (55%) in r²SCAN+rVV10, 0.35 (39%) in optB88-vdW and 0.16 (18%) in RPBE. On average rev-vdW-DF2 put the 7 from the gas 0.56 eV (77%) too low, the 5 splittings on the surface 0.29 eV (31%) too low and the 3 recombinations 0.28 eV (22%) too high. In rev-vdW-DF2, 29 differences between them of over 0.2 eV (0.87 on average) were 58% off, and 86% had the right sign. So rev-vdW-DF2 missed our pass mark (0.2 eV and 25%, with differences under 50% off and 85% right in sign). RPBE met it. Trends between faces are barely tested. No measured case had a halogen, a precursor or a large ligand, or was on Mo or a silicide. No measured case had B, Si, P, a bare cluster or a C–C scission, and the error in an energy of formation grows with each atom."], "members": [{"member": "Ir(111)", "rev-vdW-DF2": 0.85, "r²SCAN+rVV10": 0.87, "optB88-vdW": 0.92, "RPBE": 0.9}, {"member": "Ir(211)", "rev-vdW-DF2": 0.55, "r²SCAN+rVV10": 0.56, "optB88-vdW": 0.52, "RPBE": 0.49}, {"member": "Rh(111)", "rev-vdW-DF2": 0.72, "r²SCAN+rVV10": 0.76, "optB88-vdW": 0.79, "RPBE": 0.78}, {"member": "Rh(211)", "rev-vdW-DF2": 0.96, "r²SCAN+rVV10": 1.11, "optB88-vdW": 0.82, "RPBE": 0.54}, {"member": "Ru(0001)", "rev-vdW-DF2": 0.48, "r²SCAN+rVV10": 0.52, "optB88-vdW": 0.48, "RPBE": 0.48}, {"member": "Ru(10-15)", "rev-vdW-DF2": 0.94, "r²SCAN+rVV10": 1.03, "optB88-vdW": 0.97, "RPBE": 0.91}], "agreement": {"margin": 0.05, "all methods but RPBE": {"on_each_member's_sign": {"agree": 6, "disagree": 0}, "on_each_pair's_order": {"agree": 10, "disagree": 2, "too_close_to_tell": 3}}, "all methods": {"on_each_member's_sign": {"agree": 6, "disagree": 0}, "on_each_pair's_order": {"agree": 9, "disagree": 3, "too_close_to_tell": 3}}, "r²SCAN+rVV10 against rev-vdW-DF2": {"on_each_member's_sign": {"agree": 6, "disagree": 0}, "on_each_pair's_order": {"agree": 13, "disagree": 0, "too_close_to_tell": 2}, "mean_difference": 0.0583, "mean_absolute_difference_as_percent_of_the_mean_size": 7.8, "mean_absolute_difference_in_changes_between_members_as_percent_of_their_mean_size": 24.6}, "optB88-vdW against rev-vdW-DF2": {"on_each_member's_sign": {"agree": 6, "disagree": 0}, "on_each_pair's_order": {"agree": 10, "disagree": 1, "too_close_to_tell": 4}, "mean_difference": 0.0, "mean_absolute_difference_as_percent_of_the_mean_size": 7.6, "mean_absolute_difference_in_changes_between_members_as_percent_of_their_mean_size": 37.3}, "RPBE against rev-vdW-DF2": {"on_each_member's_sign": {"agree": 6, "disagree": 0}, "on_each_pair's_order": {"agree": 9, "disagree": 2, "too_close_to_tell": 4}, "mean_difference": -0.0667, "mean_absolute_difference_as_percent_of_the_mean_size": 13.8, "mean_absolute_difference_in_changes_between_members_as_percent_of_their_mean_size": 74.6}}}]}